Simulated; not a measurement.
{"formula": "Ba2TiO4", "space_group": "P2_1/c", "property": "point defect", "of": {"defect": "Ti vacancy"}, "method": {"name": "HSE06 supercell at one k-point, with the atoms relaxed from where r²SCAN left them after a search in PBEsol, and corrected for its size, with r²SCAN's changes of energy in a larger supercell of 112 atoms", "program": "VASP 6.6.1, with our DFT code for the band gap and the permittivities, and pydefect 0.10.1 for the correction", "known_error": "This sort of defect wasn't checked systematically, but donors' levels deeper than 0.1 eV were 0.3 eV from measured ones on average, and anion vacancies' 0.5 eV; it binds localised holes less deeply than our study in r²SCAN, by up to 2 eV in the widest gaps; those tests had no larger supercell and no relaxation in the hybrid."}, "notes": ["Charges from +4 to −4 were calculated, in a supercell of 56 atoms whose images lie 9.8 Å apart. There, at one mean-value k-point, away from Γ, VASP relaxed 72 defect structures with PBEsol, and then, with r²SCAN, the best at each charge that the defect held. A relaxation stops, often at its first step in the second functional, once it is predicted to gain under 4 meV more in the first or 8 meV in the second, and that gain is counted. One that runs out of steps may have up to 50 meV left. The size correction (after Kumagai and Oba) uses a static permittivity of 13.0 to 16.5 by axis.", "VASP then relaxed the perfect cell and ten of the defect's structures in HSE06, on the same lattice. The perfect cell's atoms moved by up to 0.03 Å, which gained 0.06 eV, and the defect's structures were given the same moves beforehand. The valence-band top is the perfect cell's highest level, moved by r²SCAN's step from its k-point to the true top. The gap of 5.76 eV is HSE06's by our DFT code on r²SCAN's structure, plus the 0.03 eV by which relaxing widened it at the cell's k-point.", "Only the nearest neighbours are listed, so longer bonds may be left out.", "The remaining notes are on the crystal's structure and ground state.", "In a wide-gap oxide of Ti, V, Nb, Ta, Mo or W, the gap in r²SCAN is typically 0 to 15% below the measured edge of absorption, by our tests."], "caution": "Some of these results are doubtful; see the notes after them.", "structure": {"cell": {"a": 6.148, "b": 7.682, "c": 11.873, "beta": 117.45}, "sites": [["Ba", "4e", 0.0251, -0.0011, 0.3007], ["Ba", "4e", 0.3069, 0.1594, 0.0743], ["Ti", "4e", 0.3434, 0.72, 0.0828], ["O", "4e", 0.1424, 0.6755, 0.6375], ["O", "4e", 0.2591, 0.6813, 0.4281], ["O", "4e", 0.2791, 0.0091, 0.5655], ["O", "4e", 0.3336, 0.2397, 0.8116]], "relaxed_in": "r²SCAN", "starting_structure": "a measured one from the Crystallography Open Database"}, "values": {"host_band_gap_eV": 5.76, "stable_charges": [4, 3, 2, 1, 0, -2, -4], "transition_levels": [{"charges": "+4/+3", "above_valence_band_eV": 0.44, "below_conduction_band_eV": 5.32}, {"charges": "+3/+2", "above_valence_band_eV": 0.68, "below_conduction_band_eV": 5.09}, {"charges": "+2/+1", "above_valence_band_eV": 1.61, "below_conduction_band_eV": 4.16}, {"charges": "+1/0", "above_valence_band_eV": 2.06, "below_conduction_band_eV": 3.71}, {"charges": "0/-2", "above_valence_band_eV": 2.49, "below_conduction_band_eV": 3.27}, {"charges": "-2/-4", "above_valence_band_eV": 3.08, "below_conduction_band_eV": 2.69}]}, "ground_state": {"method": "r²SCAN", "program": "our DFT code", "energy_above_hull_meV_per_atom": 0, "magnetic_order": "none"}, "notes_on_the_results": {"notes": ["With r²SCAN, VASP also relaxed the states that are stable or nearly so in a larger supercell, of 112 atoms whose images lie 13.1 Å apart, and corrected them likewise. That changed their energies by −0.03 eV at +3, −0.04 eV at +2, −0.03 eV at +1, −0.07 eV at 0, −0.01 eV at −1, −0.19 eV at −2, −0.17 eV at −3 and −0.23 eV at −4. HSE06 wasn't run in that cell, and its energies at those charges are given the same changes.", "As the Fermi level rises through the gap, the defect's charge goes from +4 to +3, then +2, then +1, then 0, then −2, then −4. (+4/+3) lies 0.44 eV above the valence-band top and 5.32 eV below the conduction-band bottom. (+3/+2) lies 0.68 eV above the valence-band top and 5.09 eV below the conduction-band bottom. (+2/+1) lies 1.61 eV above the valence-band top and 4.16 eV below the conduction-band bottom. (+1/0) lies 2.06 eV above the valence-band top and 3.71 eV below the conduction-band bottom. (0/−2) lies 2.49 eV above the valence-band top and 3.27 eV below the conduction-band bottom. It takes more than one electron at once (negative U), and there the charge −1 lies 0.21 eV higher. (−2/−4) lies 3.08 eV above the valence-band top and 2.69 eV below the conduction-band bottom. It takes more than one electron at once (negative U), and there the charge −3 lies 0.34 eV higher.", "Counting from the valence-band top, the study from r²SCAN's energies, in HSE06's gap of 5.73 eV on r²SCAN's structure, has (+3/+2) at 0.79 eV; (+2/+1) at 1.54 eV; (+1/0) at 1.99 eV; (0/−2) at 2.41 eV; (−2/−3) at 2.92 eV; (−3/−4) at 3.02 eV. That study's energy at a charge of −3 isn't plain r²SCAN's, whose self-interaction tends to spread a carrier. The trapped hole's energy is taken from its orbital, as calculated in the same structure without that carrier.", "At a charge of −4, one Ba atom nearby moves 1.6 Å towards the site, and then has 5 O at 2.43 to 2.91 Å. At a charge of −2, one O atom nearby moves 1.7 Å, and then has 1 O at 1.48 Å. At a charge of 0, one O atom nearby moves 1.8 Å, into the empty site, and then has 2 O at 1.45 Å. At a charge of +1, with one unpaired electron and 95% of the atoms' spin on two O, one O atom nearby moves 1.7 Å, and then has 1 O at 1.32 Å, while one other O atom moves 1.1 Å, and 4 atoms have between them formed 2 O–O bonds of 1.32 to 1.48 Å. At a charge of +2, one O atom nearby moves 1.7 Å, into the empty site, and then has 2 O at 1.38 to 1.49 Å, while one other O atom moves 1.3 Å towards the site, and 4 atoms have between them formed 3 O–O bonds of 1.38 to 1.49 Å.", "The defect's own relaxation in HSE06 gained 0.26 eV at +4, 0.25 eV at +3, 0.09 eV at +2, 0.17 eV at +1, 0.05 eV at 0, 0.15 eV at −1, 0.05 eV at −2, 0.04 eV at −3 and 0.03 eV at −4. With self-interaction taken out, the study in r²SCAN traps a hole 3.02 eV from the valence-band top, at a charge of −3. Methods can differ by half an eV or more on such a carrier, even on one structure.", "The following capture's numbers are only for information, and aren't settled, since one of its two states isn't counted as stable. At a charge of −3 the defect can capture an electron from the conduction-band bottom, which frees 3.03 eV. The atoms then move, by 6.5 amu^½ Å in mass-weighted distance, and give 1.20 eV to phonons, so the emission peaks at 1.83 eV. Of that relaxation, 0.38 eV is the correction for the cell's size, mostly for the ions' polarisation beyond it. The motion and its forces are only those within the cell. By the forces that set off that motion, the phonons' mean energy is 33 meV, and so the Huang–Rhys factor is 36. That makes the band 0.47 eV wide at half its height in the cold, and 0.62 eV at 300 K. The two states' parabolas cross 0.70 eV up, which is the classical barrier to capture without light. Any error in HSE06's gap passes into these energies. This capture is at the level (−3/−4), 2.73 eV above the valence-band top and 3.03 eV below the conduction-band bottom. That isn't among the levels above, since the state at a charge of −3 misses being stable by 0.34 eV where it comes nearest. In that state, with one unpaired electron and 87% of the atoms' spin on one O, one Ba atom nearby moves 1.3 Å towards the site, and then has 5 O at 2.48 to 2.82 Å.", "At a charge of +4 at least one starting structure didn't settle, or rearranged the whole cell, and is left out. At a charge of −2 or above, the vacancy's holes can bond the anions around it in many ways. So further starting structures brought those anions together, or moved one towards the empty site. The most promising new structures, if any, were also relaxed in r²SCAN, and count where it finds them clearly lower. A still lower one isn't ruled out.", "In the study in r²SCAN, the last hole at a charge of +3 is bound hardly more deeply, if at all, than one that traps itself in the perfect crystal, which gains 0.72 eV with its self-interaction avoided. So it may belong or pass to the host, and that charge may not be stable. In such a compound of Ti, HSE06's gap may be too wide as well as too narrow, and the levels' depths err with it."]}, "run_times": {"this_property": ["Our DFT code, r²SCAN single point (28 atoms, 24 k-points): 14 s on 4 vCPUs (AMD EPYC).", "Our DFT code, HSE06 single point with band energies (28 atoms, 12 k-points, bands at 7 k-points): 4.8 min on 16 vCPUs (AMD EPYC).", "Our DFT code, r²SCAN single point with band energies (28 atoms, 40 k-points, bands at 4 k-points): 10 s on 16 vCPUs (AMD EPYC).", "Our DFT code, r²SCAN DFPT Γ-point phonons, permittivity and Born charges with their ground state (28 atoms, 24 k-points, further k-points of its own for the field's response): 1.8 min on 16 vCPUs (AMD EPYC).", "pydefect, finite-size charge corrections, 90 runs: 2 to 6 s each on 4 vCPUs, summing to 3.3 min.", "Its runs, timed or not, include those on the perfect crystal, and the semilocal search for the defect's structures."]}}